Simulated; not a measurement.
{"formula": "Au6GaAl2", "space_group": "C2/c", "property": "relaxed structure and formation energy", "method": {"name": "r²SCAN", "program": "our DFT code", "known_error": "On alloys and other crystals with few anions or none in our tests, it missed measured formation enthalpies by 0.05 eV per atom and volumes by 1.5% on average. Its competing phases and elements may have used any of our builds. Put on one zero, their energies agreed within 0.13 meV per atom in nine of ten, but about one magnetic run in fifty ended in another state."}, "notes": ["A learned potential took the relaxation's first steps, and DFT finished it. No distortion of lower symmetry was looked for, except any that an order of spins or orbitals brings, so the crystal may be unstable against one.", "The values with spin–orbit coupling rest on a further run, with no atom moved. All the others leave it out. In our tests on six compounds, our DFT code and VASP differed by 0.01 eV per atom on average in the coupling's effect on the formation energy.", "The hull is built from a list of measured and predicted phases of these elements, in the same method. Most of those were relaxed by a learned potential and then loosely by DFT, which in a few left the potential's cell as it was.", "In our tests the cohesive energies of 22 transition metals missed by 0.4 eV per atom on average, and a compound carries its elements' errors in proportion.", "The states at the Fermi level are averaged over about 0.1 eV.", "A label such as Au1 counts that element's sites, in the structure's order.", "The formation energy is relative to fcc Au, α-Ga and fcc Al.", "Our list of phases has no other structure of this formula, so none was compared."], "values": {"formation_energy_eV_per_atom": -0.233, "energy_above_hull_meV_per_atom": 37, "cohesive_energy_eV_per_atom": 3.63, "band_gap_eV": 0.0, "states_at_fermi_level_per_eV_per_atom": 0.29, "unenhanced_sommerfeld_coefficient_mJ_per_K2_per_mol_of_atoms": 0.69, "density_g_per_cm3": 13.77, "volume_Å3_per_atom": 17.49, "magnetic_order": "none", "formation_energy_with_spin_orbit_eV_per_atom": -0.246, "band_gap_with_spin_orbit_eV": 0.0, "states_at_fermi_level_with_spin_orbit_per_eV_per_atom": 0.3, "dimensions_of_bonding": 3, "is_polar": false, "nearest_neighbours_Å": {"Au–Al": 2.62, "Au–Ga": 2.63}, "neighbours": {"Au1": "3 Al (1 at 2.63, 1 at 2.72 and 1 at 2.77 Å), 1 Ga at 2.63 Å and 6 Au at 2.86 to 3.03 Å", "Au2": "1 Al at 2.63 Å, 3 Ga (1 at 2.64, 1 at 2.78 and 1 at 2.82 Å) and 6 Au at 2.89 to 3.07 Å", "Au3": "4 Al at 2.62 to 2.75 Å and 6 Au at 2.87 to 3.03 Å", "Ga": "8 Au at 2.63 to 2.82 Å", "Al": "8 Au at 2.62 to 2.77 Å"}, "shortest_distances_of_other_pairs_Å": {"Al–Al": 3.43, "Ga–Al": 3.51, "Ga–Ga": 3.55}, "lowest_mixture_of_other_formulas": [{"formula": "Au8Al3", "space_group": "R-3c", "share_of_atoms": 0.444, "formation_energy_eV_per_atom": -0.274, "structure_is_from": "the Materials Project"}, {"formula": "Au7Al4", "space_group": "P2_1/m", "share_of_atoms": 0.278, "formation_energy_eV_per_atom": -0.349, "structure_is_from": "our own calculations"}, {"formula": "Au3Ga2", "space_group": "Pnma", "share_of_atoms": 0.278, "formation_energy_eV_per_atom": -0.187, "structure_is_from": "Alexandria"}], "energy_above_that_mixture_meV_per_atom": 37}, "structure": {"cell": {"a": 16.456, "b": 8.973, "c": 4.383, "beta": 103.35}, "sites": [["Au", "8f", 0.0743, 0.1022, 0.0165], ["Au", "8f", 0.0958, 0.3917, 0.3127], ["Au", "8f", 0.2368, 0.393, 0.8504], ["Ga", "4e", 0, 0.6558, 0.25], ["Al", "8f", 0.1688, 0.149, 0.5786]], "relaxed_in": "r²SCAN", "before_relaxation": {"source": "a calculated one from the Alexandria database", "space_group": "C2/c", "cell": {"a": 16.551, "b": 9.07, "c": 4.467, "beta": 103.94}, "sites": [["Au", "8f", 0.0736, 0.1018, 0.0184], ["Au", "8f", 0.0966, 0.3921, 0.3154], ["Au", "8f", 0.2394, 0.3932, 0.8446], ["Ga", "4e", 0, 0.6543, 0.25], ["Al", "8f", 0.1673, 0.1503, 0.585]]}}, "notes_on_the_results": {"notes": ["No lower state came from starting with parallel spins."]}, "run_times": {"relaxation_and_ground_state": ["The learned potential PET-MAD, first guess at the structure, which DFT may not use (18 atoms): 9 s on 4 vCPUs (AMD EPYC).", "Our DFT code, r²SCAN single point (18 atoms, 40 k-points, spin-polarised): 50 s on 4 vCPUs (Intel Xeon).", "Our DFT code, r²SCAN single point, 4 runs (18 atoms): from 10 s (112 k-points, light settings) to 20 s (288 k-points) on 16 vCPUs (Intel Xeon), summing to 59 s.", "Our DFT code, r²SCAN relaxation, 2 runs (18 atoms): 16 s (135 k-points, 7 steps) and 19 s (288 k-points, 4 steps) on 16 vCPUs (AMD EPYC).", "Our DFT code, r²SCAN single point with band energies (18 atoms, 160 k-points, bands at 186 k-points): 29 s on 16 vCPUs (AMD EPYC).", "Our DFT code, r²SCAN single point with density of states (18 atoms, 75 k-points, 600-point k-mesh for the density of states): 33 s on 16 vCPUs (Intel Xeon).", "Our DFT code, r²SCAN+SOC single point with density of states (18 atoms, 75 k-points, 600-point k-mesh for the density of states): 2.3 min on 16 vCPUs (Intel Xeon).", "Together these used 83 vCPU-minutes."]}}